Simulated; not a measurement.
{"formula": "MgZnSe2", "space_group": "P3m1", "property": "point defect", "of": {"defect": "Se vacancy", "site": ["Se", "1a", 0, 0, 0.6157]}, "method": {"name": "HSE06 supercell at one k-point, with the atoms held where r²SCAN+rVV10 left them after a search in PBEsol, and corrected for its size", "program": "VASP 6.6.1, with our DFT code for the band gap and the permittivities, and pydefect 0.10.1 for the correction", "known_error": "Seven anion vacancies' levels were 0.5 eV from measured ones on average."}, "notes": ["Charges from +2 to −4 were calculated, in a supercell of 48 atoms whose images lie 10.6 Å apart. There, at one mean-value k-point, away from Γ, VASP relaxed 22 defect structures with PBEsol, and then, with r²SCAN+rVV10, the best at each charge that the defect held. A relaxation stops, often at its first step in the second functional, once it is predicted to gain under 4 meV more in the first or 8 meV in the second, and that gain is counted. One that runs out of steps may have up to 50 meV left. The size correction (after Kumagai and Oba) uses a static permittivity of 8.0 to 8.1 by axis. Of two sites it is on the one that is lowest at a charge of +2, by 0.65 eV in PBEsol. Its other charges were started only there, and on another site its levels may differ.", "VASP then ran HSE06 on six of the defect's structures and on the perfect cell, with the atoms held. Those are the states that were stable in r²SCAN or might become so, and the hybrid hasn't tested any other charge. The valence-band top is the perfect cell's highest level, moved by r²SCAN's step from its k-point to the true top, and the gap of 2.8 eV is HSE06's by our DFT code.", "Only the nearest neighbours are listed, so longer bonds may be left out.", "The remaining notes are on the crystal's structure and ground state.", "The gap in r²SCAN+rVV10 is typically 20 to 30% too narrow, by our tests."], "caution": "Some of these results are doubtful; see the notes after them.", "values": {"host_band_gap_eV": 2.77, "stable_charges": [2, 0], "transition_levels": [{"charges": "+2/0", "above_valence_band_eV": 1.91, "below_conduction_band_eV": 0.86}]}, "structure": {"cell": {"a": 4.086, "c": 6.706}, "sites": [["Mg", "1a", 0, 0, 0], ["Zn", "1b", "1/3", "2/3", 0.4989], ["Se", "1a", 0, 0, 0.6157], ["Se", "1b", "1/3", "2/3", 0.1341]], "relaxed_in": "r²SCAN+rVV10", "starting_structure": "a calculated one from the Open Quantum Materials Database"}, "ground_state": {"method": "r²SCAN+rVV10", "program": "our DFT code", "energy_above_hull_meV_per_atom": 33, "magnetic_order": "none"}, "notes_on_the_results": {"notes": ["As the Fermi level rises through the gap, the defect's charge goes from +2 to 0. (+2/0) lies 1.91 eV above the valence-band top and 0.86 eV below the conduction-band bottom. It takes more than one electron at once (negative U), and there the charge +1 lies 0.43 eV higher. No negative state was found to be stable in the gap (though the crossing (0/−1) lies only 0.17 eV inside the conduction band).", "Counting from the valence-band top, the study from r²SCAN+rVV10's energies, in the same gap, has (+2/0) at 1.81 eV; (0/−2) at 2.69 eV.", "At a charge of +2, one Mg atom nearby moves 1.2 Å away from the site, and then has 4 Se at 2.46 to 2.83 Å. At a charge of 0, its 3 nearest Zn (at first 2.49 Å away) move by up to 0.7 Å outwards and 0.6 Å inwards, and its nearest Mg (at first 2.58 Å away) moves about 0.35 Å inwards.", "HSE06 often makes so wide a gap too narrow, by a few tenths of an eV or, in the widest, by over 2 eV, so levels may lie further from one edge or both than is given, and one just inside the true gap may be missed.", "The remaining notes are on the crystal's structure and ground state.", "Another structure of this formula, one from Alexandria in space group Pna2_1, lies 9 meV per atom below the crystal."]}, "run_times": {"this_property": ["Our DFT code, r²SCAN single point, 2 runs (4 atoms): 5 s (450 k-points) and 6 s (144 k-points) on 4 vCPUs (AMD EPYC).", "Our DFT code, r²SCAN single point with band energies, 2 runs (4 atoms, 144 k-points): 4 s (bands at 4 k-points) and 6 s (bands at 82 k-points) on 4 vCPUs (AMD EPYC).", "Our DFT code, HSE06 single point (4 atoms, 144 k-points): 14 s on 16 vCPUs (AMD EPYC).", "Our DFT code, r²SCAN single point with band energies (4 atoms, 240 k-points, bands at 4 k-points): 7 s on 4 vCPUs (AMD EPYC).", "Our DFT code, r²SCAN DFPT Γ-point phonons, permittivity and Born charges with their ground state (4 atoms, 196 k-points, further k-points of its own for the field's response): 58 s on 4 vCPUs (AMD EPYC).", "pydefect, finite-size charge corrections, 32 runs: 2 to 4 s each on 4 vCPUs (AMD EPYC), summing to 85 s.", "Its runs, timed or not, include those on the perfect crystal, and the semilocal search for the defect's structures."]}}